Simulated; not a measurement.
{"formula": "SrWON2", "space_group": "P1", "property": "point defect", "of": {"defect": "Li on Sr's site", "site": ["Sr", "1a", 0.7432, 0.7678, 0.7451]}, "method": {"name": "HSE06 supercell at one k-point, with the atoms held where r²SCAN left them after a search in PBEsol, and corrected for its size", "program": "VASP 6.6.1, with our DFT code for the band gap and the permittivities, and pydefect 0.10.1 for the correction"}, "notes": ["Only the nearest neighbours are listed, so longer bonds may be left out."], "caution": "Some of these results are doubtful; see the notes after them.", "values": {"host_band_gap_eV": 1.41, "stable_charges": [0, -1], "transition_levels": [{"charges": "0/-1", "above_valence_band_eV": null, "below_conduction_band_eV": null}]}, "structure": {"cell": {"a": 5.613, "b": 5.664, "c": 9.802, "alpha": 74.53, "beta": 73.71, "gamma": 60.72}, "sites": [["Sr", "1a", 0, 0, 0], ["Sr", "1a", 0.2345, 0.2729, 0.2445], ["Sr", "1a", 0.4874, 0.5349, 0.4836], ["Sr", "1a", 0.7432, 0.7678, 0.7451], ["W", "1a", 0.1028, 0.1576, 0.6115], ["W", "1a", 0.386, 0.3946, 0.8575], ["W", "1a", 0.6352, 0.6164, 0.1075], ["W", "1a", 0.8409, 0.9211, 0.3731], ["O", "1a", 0.2469, 0.7507, 0.2658], ["O", "1a", 0.2693, 0.1867, 0.7797], ["O", "1a", 0.4949, 0.0039, 0.036], ["O", "1a", 0.773, 0.7159, 0.2675], ["N", "1a", 0.0091, 0.5044, 0.5214], ["N", "1a", 0.2609, 0.7146, 0.7431], ["N", "1a", 0.4762, 0.5272, 0.0013], ["N", "1a", 0.5114, 1.0057, 0.5053], ["N", "1a", 0.7396, 0.2472, 0.2466], ["N", "1a", 0.7596, 0.2258, 0.7665], ["N", "1a", 0.9836, 0.507, 1.0007], ["N", "1a", 0.9972, 0.029, 0.4967]], "relaxed_in": "r²SCAN", "starting_structure": "a calculated one from the Open Quantum Materials Database"}, "ground_state": {"method": "r²SCAN", "program": "our DFT code", "energy_above_hull_meV_per_atom": 0, "magnetic_order": "none"}, "notes_on_the_results": {"notes": ["Charges from +1 to −1 were calculated, in a supercell of 60 atoms whose images lie 9.7 Å apart. There, at one mean-value k-point, away from Γ, VASP relaxed twelve defect structures with PBEsol, and then, with r²SCAN, the best at each charge that the defect held. A relaxation stops, often at its first step in the second functional, once it is predicted to gain under 4 meV more in the first or 8 meV in the second, and that gain is counted. One that runs out of steps may have up to 50 meV left. The size correction (after Kumagai and Oba) uses a static permittivity of 26 to 74 by axis. Of three sites it is on the one that is lowest at a charge of −1, by 0.00 and 0.11 eV in PBEsol. Its other charges were started only there, and on another site its levels may differ. Of the four sites that Sr has, only three were calculated.", "VASP then ran HSE06 on two of the defect's structures and on the perfect cell, with the atoms held. Those are the states that were stable in r²SCAN or might become so, and the hybrid hasn't tested any other charge. The valence-band top is the perfect cell's highest level, moved by r²SCAN's step from its k-point to the true top, and the gap of 1.4 eV is HSE06's by our DFT code. These values leave out spin–orbit coupling, which narrows the ground state's gap by 0.02 eV.", "A carrier is widely spread in the hybrid. In so small a cell its exchange with itself and the size correction then make its level too deep, so that isn't settled. In our tests such acceptors came out 0.15 to 0.35 eV deeper than measured.", "As the Fermi level rises through the gap, the defect's charge goes from 0 to −1. (0/−1) isn't settled, and came out 0.09 eV above the valence-band top and 1.32 eV below the conduction-band bottom. No positive state was found to be stable in the gap.", "Counting from the valence-band top, the study from r²SCAN's energies, in the same gap, has (0/−1) shallow, under 0.01 eV from the valence-band top by a hydrogen-like model.", "At a charge of −1, it has 1 O at 2.01 Å and 4 N at 2.17 to 2.84 Å, where Sr had 1 O at 2.56 Å and 9 N at 2.64 to 2.98 Å (of which 5 N are now 2.85 to 3.55 Å away), and lies 0.7 Å off the site. At a charge of 0, with one unpaired electron and 61% of the atoms' spin on five N and one W, it has 1 O at 2.02 Å and 4 N at 2.18 to 2.87 Å, where Sr had 1 O at 2.56 Å and 9 N at 2.64 to 2.98 Å (of which 5 N are now 2.89 to 3.51 Å away), and lies 0.7 Å off the site.", "At a charge of 0 a carrier has a wide orbital, which in so small a cell gains up to 0.17 eV too much by exchange with itself, so it may be bound that much less.", "The remaining notes are on the crystal's structure and ground state.", "At its size, the gap in r²SCAN is typically 20 to 40% too narrow, by our tests, and can be under half the real one."], "on_the_method": {"known_error": "Only two deep acceptors' levels were checked, which were 0.06 and 0.13 eV deeper than measured."}}, "run_times": {"this_property": ["Our DFT code, r²SCAN single point (20 atoms, 32 k-points): 16 s on 4 vCPUs (AMD EPYC).", "Our DFT code, HSE06 single point with band energies (20 atoms, 75 k-points, bands at 1 k-point): 3.2 min on 32 vCPUs (AMD EPYC).", "Our DFT code, r²SCAN single point with band energies (20 atoms, 75 k-points, bands at 4 k-points): 12 s on 16 vCPUs (AMD EPYC).", "Our DFT code, r²SCAN DFPT Γ-point phonons, permittivity and Born charges with their ground state (20 atoms, 108 k-points, further k-points of its own for the field's response): 4.7 min on 16 vCPUs (AMD EPYC).", "pydefect, finite-size charge corrections, 14 runs: 2 s each on 4 vCPUs (Intel Xeon), summing to 28 s.", "Its runs, timed or not, include those on the perfect crystal, and the semilocal search for the defect's structures."]}}